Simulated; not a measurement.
{"formula": "HfNiSn", "space_group": "F-43m", "property": "relaxed structure and ground state", "method": {"name": "optB88-vdW", "program": "VASP 6.6.1", "in_general": "The crystal is relaxed with density functional theory in VASP, a plane-wave PAW code, using optB88-vdW, a nonlocal van der Waals functional, with spin. DFT starts from a learned potential's guess (PET-MAD or PET-OMat) where that lies near the starting structure, and from the starting structure too where the guess goes far. A few collinear magnetic orders are tried wherever a moment survives, and the relaxation keeps the starting symmetry unless such an order lowers it. All this is at 0 K, for perfectly ordered crystals, without zero-point energy, spin–orbit coupling or a Hubbard U. VASP gives the energies, forces and stresses, and our own optimiser moves the atoms and the cell, with the stress corrected for the finite cutoff."}, "values": {"volume_Å3_per_atom": 18.94, "density_g_per_cm3": 10.4, "formation_energy_eV_per_atom": -0.64, "band_gap_eV": 0.39, "least_direct_gap_eV": 1.09, "magnetic_order": "none"}, "structure": {"cell": {"a": 6.102}, "sites": [["Hf", "4a", 0, 0, 0], ["Ni", "4c", 0.25, 0.25, 0.25], ["Sn", "4b", 0.5, 0.5, 0.5]], "relaxed_in": "optB88-vdW", "starting_structure": "a calculated one from the Materials Project", "before_relaxation": {"space_group": "F-43m", "cell": {"a": 6.069}, "sites": [["Hf", "4a", 0, 0, 0], ["Ni", "4c", 0.25, 0.25, 0.25], ["Sn", "4b", 0.5, 0.5, 0.5]]}}, "notes_on_the_results": {"notes": ["Relaxed HfNiSn: space group F-43m, 3 atoms in the primitive cell, 18.94 Å³ per atom, 10.40 g/cm³", "Neighbours: Hf has 4 Ni at 2.64 Å and 6 Sn at 3.05 Å. Ni has 4 Hf at 2.64 Å and 4 Sn at 2.64 Å. Sn has 4 Ni at 2.64 Å and 6 Hf at 3.05 Å.", "Formation energy: −0.640 eV per atom, from hcp Hf (space group P6_3/mmc), ferromagnetic fcc Ni (space group Fm-3m) and grey Sn (space group Fd-3m).", "Magnetism: no moments survive from a start with parallel spins.", "Band gap (optB88-vdW): 0.39 eV, indirect, from Γ to X. The least direct gap is 1.09 eV, at X."]}, "run_times": {"this_calculation": ["VASP, optB88-vdW single point, 5 runs (3 atoms): from 15 s (6×6×6 k-mesh, light settings) to 82 s (6×6×6 k-mesh, spin-polarised, light settings) on 16 vCPUs, summing to 3.0 min.", "The learned potential PET-OMat, finite-difference Hessian to precondition DFT's relaxation (3 atoms): 12 s on 4 vCPUs (AMD EPYC).", "VASP, optB88-vdW relaxation (3 atoms, 6×6×6 k-mesh, 3 steps): 54 s on 16 vCPUs (Intel Xeon).", "VASP, optB88-vdW single point with band energies (3 atoms, 7×7×7 k-mesh, bands at 90 k-points): 41 s on 16 vCPUs (AMD EPYC).", "Together these used 75 vCPU-minutes."]}}